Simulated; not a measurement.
{"formula": "K2Mg3SiP4", "space_group": "C222", "property": "band gap", "method": {"name": "HSE06, without phonons or spin–orbit coupling, but for the values that name the coupling", "program": "dft", "known_error": "In our tests on 150 semiconductors to which it gave 1 to 4 eV, HSE06 missed the measured gap by 0.3 eV on average, and was up to about 1 eV too narrow in ionic ones."}, "notes": ["HSE06's band edges were sought on its k-mesh, at points where the ground state's bands lie at or near their edges, and where its own levels pointed to a narrower gap. So a place that symmetry doesn't fix is usually taken from those bands, and is only rough.", "Coordinates of k are in the reciprocal axes of the conventional cell."], "values": {"band_gap_eV": 1.96, "gap_type": "indirect", "valence_top_at": "zone-boundary point k = (0, 0, 0.5)", "conduction_bottom_at": "near k = (0.52, 0, 0.5)", "least_direct_gap_eV": 2.45, "least_direct_gap_at": "near k = (0.52, 0, 0.5)", "band_gap_with_spin_orbit_eV": 1.96}, "structure": {"cell": {"a": 5.907, "b": 13.879, "c": 5.921}, "sites": [["K", "4k", 0.25, 0.25, 0.2652], ["Mg", "2a", 0, 0, 0], ["Mg", "2b", 0, 0.5, 0], ["Mg", "2c", 0.5, 0, 0.5], ["Si", "2d", 0, 0, 0.5], ["P", "8l", 0.2239, 0.0987, 0.7244]], "relaxed_in": "r²SCAN", "starting_structure": "a calculated one, made by putting other elements into a structure from the Materials Project or the Crystallography Open Database and relaxing it with the learned potential PET-OMat"}, "ground_state": {"method": "r²SCAN", "program": "dft", "energy_above_hull_meV_per_atom": 29, "band_gap_eV": 1.58, "magnetic_order": "none"}, "notes_on_the_results": {"notes": ["Spin–orbit coupling doesn't change the gap in r²SCAN on this structure, and so is taken not to change HSE06's."]}, "run_times": {"this_property": ["HSE06 single point with band energies (10 atoms, 36 k-points, bands at 5 k-points): 9 s on 16 vCPUs (AMD EPYC 9R45).", "r²SCAN+SOC single point with band energies (10 atoms, 36 k-points, with a search for the band edges over many further k-points): 31 s on 16 vCPUs (Intel Xeon).", "Together these used 11 vCPU-minutes.", "Of these, the runs added for a study of the band edges with spin–orbit coupling (methods run: r²SCAN+SOC) used 8.3 vCPU-minutes.", "A calculation may also rest on runs that weren't added for it."]}}